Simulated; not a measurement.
{"formula": "Y2In3Ga3", "space_group": "Pmmm", "property": "orbital make-up of the electronic states", "method": {"name": "r²SCAN, with Löwdin's projections of the states", "program": "our DFT code", "known_error": "In our tests on 61 crystals, our DFT code and VASP agreed within 0.05 eV on a centre and 1 point on a share nine times in ten, but another choice of orbitals often changes a share by 10 to 60% of itself, and typically moves a centre by 0.1 eV, or by 0.3 for an early metal's d and 0.7 for a metal's p."}, "notes": ["Our DFT code projects the states on free atoms' orbitals, made orthogonal by Löwdin's method, and our own script averages over energy, so counts and shares are approximate.", "A shell's centre is the mean energy of the middle 80% of its filled states, over all its element's atoms, and its marks are the means around their 10% and 90% points. Its count includes its share of the bonds, so a formally empty shell has one too.", "Energies are from the Fermi level, and states are counted down to −17 eV. A shell may have gaps between its marks, so its centre is a mean and needn't be a level. Weight in a distant band can pull a mark far out, and the centre too.", "Densities of states are of both spins, and are converged to about 5%, except beside narrow peaks and in dips. Those at the Fermi level are averaged over about 0.1 eV, so beside a steep edge they take in its tail.", "The rest of the states lies in shells that aren't named, such as most elements' outer s, or in no orbital, as between the atoms. Most metals' empty p shells aren't projected on, so their neighbours' counts and shares take in part of that weight.", "The d shell of Y is wide enough to take in part of the neighbours' states, so its weight in the filled states and at the Fermi level can be too high.", "These states are calculated without spin–orbit coupling, which would split In 5p."], "values": {"filled_shells": {"Y 4d": {"electrons_per_atom": 2.4, "centre_eV": -2.41, "lower_mark_eV": -6.3, "upper_mark_eV": -0.4}, "In 5s": {"electrons_per_atom": 1.1, "centre_eV": -5.66, "lower_mark_eV": -8.8, "upper_mark_eV": -2.1}, "In 5p": {"electrons_per_atom": 1.9, "centre_eV": -3.35, "lower_mark_eV": -7.8, "upper_mark_eV": -0.7}, "Ga 4s": {"electrons_per_atom": 1.2, "centre_eV": -5.92, "lower_mark_eV": -8.8, "upper_mark_eV": -2.0}, "Ga 4p": {"electrons_per_atom": 2.0, "centre_eV": -2.97, "lower_mark_eV": -7.3, "upper_mark_eV": -0.7}}, "states_at_the_fermi_level_per_eV_per_atom": 0.4, "mean_states_per_eV_per_atom_in_ranges_from_the_fermi_level": {"−1.5 to 0 eV": 0.45, "−0.3 to 0 eV": 0.41, "0 to 0.3 eV": 0.39, "0 to 1.5 eV": 0.38}, "shares_at_the_fermi_level_percent": {"Y 4d": 32, "Ga 4p": 24, "In 5p": 23, "Ga 4s": 10, "In 5s": 8, "the rest": 3}, "states_at_the_fermi_level_per_eV_per_atom_of_its_element": {"Y 4d": 0.51, "In 5s": 0.082, "In 5p": 0.24, "Ga 4s": 0.11, "Ga 4p": 0.26}}, "structure": {"cell": {"a": 4.332, "b": 4.451, "c": 9.083}, "sites": [["Y", "2q", 0, 0, 0.259], ["In", "1b", 0.5, 0, 0], ["In", "1e", 0, 0.5, 0], ["In", "1g", 0, 0.5, 0.5], ["Ga", "1d", 0.5, 0, 0.5], ["Ga", "2t", 0.5, 0.5, 0.2587]], "relaxed_in": "r²SCAN", "starting_structure": "a calculated one from the Alexandria database"}, "ground_state": {"method": "r²SCAN", "program": "our DFT code", "energy_above_hull_meV_per_atom": 60, "magnetic_order": "none"}, "notes_on_the_results": {"notes": ["Within 1.5 eV of the Fermi level the density of states, per eV and atom and averaged over about 0.1 eV, is highest (0.63) at −1.40 eV. Within 1.5 eV of the Fermi level it is lowest (0.33) at +0.35 eV."]}, "run_times": {"this_property": ["Our DFT code, r²SCAN single point with density of states (8 atoms, 256 k-points, 1,800-point k-mesh for the density of states): 29 s on 16 vCPUs (AMD EPYC)."]}}